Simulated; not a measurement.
{"formula": "KAlSiO4", "space_group": "P6_3", "property": "phonon spectrum", "method": {"name": "harmonic phonons by finite displacements in r²SCAN", "program": "Our DFT code for the forces and phonopy 4.13 for the interpolation, with our own scripts for the force constants and sums", "known_error": "In our tests of r²SCAN, 11 of 136 crystals with a measured structure had an imaginary mode, and in 7 crystals whose lowest mode was at 20i to 73i cm⁻¹, VASP's lay within 9 cm⁻¹ of it."}, "notes": ["The force constants are from frozen waves at 4 distinct wavevectors, on a superlattice that is at least 10 Å across.", "The LO–TO splitting is from Born charges and ε∞ found by perturbation theory in our DFT code with r²SCAN.", "The optical frequencies at Γ are without the shift of the longitudinal modes.", "The zone's boundary is listed only where a wave doubles the cell.", "A negative frequency is an imaginary one.", "The remaining notes are on the crystal's structure and ground state.", "The gap in r²SCAN is typically 20 to 30% too narrow, by our tests."], "caution": "Some of these results are doubtful; see the notes after them.", "structure": {"cell": {"a": 5.147, "c": 8.777}, "sites": [["K", "2a", 0, 0, 0], ["Al", "2b", "1/3", "2/3", 0.1929], ["Si", "2b", "1/3", "2/3", 0.8108], ["O", "2b", "1/3", "2/3", 0.9951], ["O", "6c", 0.0149, 0.6239, 0.7527]], "relaxed_in": "r²SCAN", "starting_structure": "a calculated one from the Materials Project"}, "values": {"has_imaginary_modes": true, "most_imaginary_frequency_cm-1": -25, "most_imaginary_at": "M", "highest_frequency_cm-1": 1129, "optical_frequencies_at_gamma_cm-1": [58, 58, 71, 71, 113, 115, 115, 133, 133, 138, 229, 229, 275, 314, 314, 333, 345, 373, 373, 431, 446, 446, 446, 452, 452, 624, 648, 689, 689, 691, 691, 969, 986, 986, 986, 986, 1020, 1041, 1118], "highest_longitudinal_frequency_at_gamma_cm-1": 1129, "frequencies_at_zone_boundary_cm-1": {"M": [-25, 94, 99, 99, 107, 113, 117, 127, 132, 134, 151, 179, 216, 229, 253, 254, 275, 281, 319, 346, 374, 376, 399, 416, 418, 433, 465, 534, 575, 656, 668, 697, 719, 735, 982, 987, 990, 990, 1041, 1044, 1082, 1101], "A": [24, 24, 43, 43, 92, 92, 124, 124, 126, 126, 140, 140, 189, 189, 195, 195, 343, 343, 350, 350, 351, 351, 442, 442, 456, 456, 481, 481, 633, 633, 690, 690, 690, 690, 986, 986, 986, 986, 1009, 1009, 1124, 1124], "L": [52, 52, 103, 103, 107, 107, 120, 120, 130, 130, 155, 155, 225, 225, 260, 260, 290, 290, 335, 335, 368, 368, 390, 390, 433, 433, 500, 500, 620, 620, 686, 686, 725, 725, 984, 984, 991, 991, 1038, 1038, 1095, 1095]}, "dispersion_cm-1": {"(ζ, 0, 0)": {"ζ = 0": [0, 0, 0, 58, 58, 71, 73, 113, 115, 115, 133, 138, 159, 229, 229, 275, 314, 314, 333, 345, 373, 380, 431, 445, 446, 452, 452, 488, 624, 648, 689, 691, 691, 712, 969, 986, 986, 986, 1020, 1041, 1092, 1118], "ζ = 1/4*": [-20, 67, 87, 89, 102, 112, 116, 120, 120, 130, 134, 147, 158, 221, 237, 251, 297, 324, 329, 346, 365, 385, 408, 418, 434, 439, 478, 506, 588, 656, 675, 702, 706, 727, 976, 986, 988, 991, 1025, 1046, 1084, 1111], "ζ = 1/2": [-25, 94, 99, 99, 107, 113, 117, 127, 132, 134, 151, 179, 216, 229, 253, 254, 275, 281, 319, 346, 374, 376, 399, 416, 418, 433, 465, 534, 575, 656, 668, 697, 719, 735, 982, 987, 990, 990, 1041, 1044, 1082, 1101]}, "(ζ, ζ, 0)": {"ζ = 0": [0, 0, 0, 58, 58, 71, 73, 113, 115, 115, 133, 138, 159, 229, 229, 275, 314, 314, 333, 345, 373, 380, 431, 445, 446, 452, 452, 488, 624, 648, 689, 691, 691, 712, 969, 986, 986, 986, 1020, 1041, 1092, 1118], "ζ = 1/3*": [-38, 96, 107, 107, 112, 118, 118, 128, 128, 179, 179, 199, 208, 228, 228, 243, 243, 256, 321, 360, 381, 381, 400, 412, 412, 424, 511, 511, 598, 598, 676, 676, 738, 758, 987, 987, 993, 995, 1039, 1039, 1089, 1089], "ζ = 1/2": [-25, 94, 99, 99, 107, 113, 117, 127, 132, 134, 151, 179, 216, 229, 253, 254, 275, 281, 319, 346, 374, 376, 399, 416, 418, 433, 465, 534, 575, 656, 668, 697, 719, 735, 982, 987, 990, 990, 1041, 1044, 1082, 1101]}, "(0, 0, ζ)": {"ζ = 0": [0, 0, 0, 58, 58, 71, 71, 115, 115, 133, 133, 138, 144, 229, 229, 275, 314, 314, 333, 347, 373, 373, 445, 446, 446, 452, 452, 498, 624, 649, 689, 689, 691, 691, 986, 986, 986, 986, 997, 1020, 1118, 1129], "ζ = 1/4*": [-19, 23, 43, 48, 56, 81, 114, 118, 129, 135, 136, 139, 150, 181, 234, 247, 323, 331, 338, 346, 365, 370, 442, 447, 452, 455, 459, 494, 626, 644, 689, 689, 691, 691, 986, 986, 986, 986, 1001, 1017, 1120, 1128], "ζ = 7/24*": [-19, 26, 45, 49, 54, 92, 113, 119, 128, 135, 135, 148, 154, 172, 229, 238, 328, 334, 339, 346, 363, 368, 441, 446, 453, 456, 462, 493, 627, 642, 689, 689, 691, 691, 986, 986, 986, 986, 1002, 1016, 1121, 1127], "ζ = 1/2": [24, 24, 43, 43, 92, 92, 124, 124, 126, 126, 140, 140, 189, 189, 195, 195, 343, 343, 350, 350, 351, 351, 442, 442, 456, 456, 481, 481, 633, 633, 690, 690, 690, 690, 986, 986, 986, 986, 1009, 1009, 1124, 1124]}}, "density_of_states": {"bin_width_cm-1": 100, "percent_of_modes": [8, 23, 10, 13, 11, 4, 8, 5, 0, 10, 8, 2], "percent_imaginary": 0.4}, "mean_frequency_cm-1": null, "zero_point_energy_meV_per_atom": null, "vibrational_entropy_J_per_K_mol_atoms": null, "isochoric_heat_capacity_J_per_K_mol_atoms": null}, "ground_state": {"method": "r²SCAN", "program": "our DFT code", "energy_above_hull_meV_per_atom": 0, "magnetic_order": "none"}, "notes_on_the_results": {"notes": ["There are imaginary modes at 1 of the 4 wavevectors that were calculated. The lowest calculated mode is 25i cm⁻¹ at M. It has 85% of its kinetic energy on O. O moves furthest. So the crystal would distort at 0 K, unless zero-point motion prevents it. Heat can make such a structure stable, which harmonic phonons can't show. The interpolation between the waves goes down to 38i cm⁻¹, which may be its own error.", "The sums over the modes don't count as values, since they need every mode to be real. With every imaginary mode, which is 0.4% of all, taken as a real one of the same size, the sums over the zone give a mean frequency of 456 cm⁻¹, a zero-point energy of 84.9 meV per atom, and at 298 K an entropy of 19.1 and a heat capacity of 16.8 J/(K·mol of atoms). The lowest gap in the spectrum runs from 537 to 567 cm⁻¹.", "The dispersion's lines are in the reciprocal axes of the conventional cell, and run from Γ up to the wave that doubles the primitive cell. A point with * is interpolated, which is least sure for the lowest branches, and can make a real mode imaginary. At ζ = 0 the longitudinal modes have their shift for that direction. A mode with * that lies below the lowest calculated one may be the interpolation's own error. Here the interpolation may well make the lowest modes too soft."]}, "run_times": {"this_property": ["Our DFT code, r²SCAN single point (14 atoms, 144 k-points): 14 s on 4 vCPUs (AMD EPYC).", "Our DFT code, r²SCAN single point, 63 runs: from 6 s (14 atoms, 144 k-points) to 21 s (28 atoms, 72 k-points) on 16 vCPUs (AMD EPYC), summing to 14 min.", "Our DFT code, r²SCAN DFPT permittivity and Born charges with their ground state (14 atoms, 75 k-points, further k-points of its own for the field's response): 11 s on 16 vCPUs (AMD EPYC).", "phonopy, phonon spectrum and thermal properties from given force constants (14 atoms): 5 s on 4 vCPUs (AMD EPYC).", "phonopy, phonon density of states from given force constants (14 atoms): 3 s on 4 vCPUs (AMD EPYC).", "phonopy, phonon dispersion from given force constants (14 atoms): 1 s on 4 vCPUs (AMD EPYC).", "Together these used 3.8 vCPU-hours."]}}